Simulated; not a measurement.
{"formula": "MnO2", "space_group": "Pbcn", "property": "magnetic ground state among collinear orders", "method": {"name": "r²SCAN+U (U = 1.7 eV on Mn)", "program": "dft", "known_error": "On oxides and halides with a U in our tests, it told rightly whether a magnet has a net moment or is an antiferromagnet in 158 of 184, missed measured ordered moments by 0.3 μB on average, and gave an order to 10 of 11 that really have none. Its competing phases and elements may have used any of our builds. Put on one zero, their energies agreed within 0.13 meV per atom in nine of ten, but about one magnetic run in fifty ended in another state."}, "notes": ["The moments are spins alone, and a site's is that within a sphere whose radius is about 0.4 of its atom's shortest bond.", "In our tests on oxides, the gap in r²SCAN with a U missed measured ones by 0.5 eV on average, and was about as often too wide as too narrow."], "caution": "Some of these results are doubtful; see the notes after them.", "values": {"magnetic_order": "antiferromagnetic", "kind_of_order_is_decided_in_this_method": true, "net_moment_μB_per_formula_unit": 0.0, "site_moments_μB": {"Mn": [2.51, -2.51]}, "list_of_orders": [{"order": "spins opposed in none of the Mn–Mn pairs at 2.85 Å, half at 3.42 Å and none at 4.48 Å", "energy_meV_per_magnetic_atom": -10.1}, {"order": "the ground state's order (spins opposed in none of the Mn–Mn pairs at 2.85 Å, all at 3.42 Å and none at 4.48 Å)", "energy_meV_per_magnetic_atom": -9.6}, {"order": "spins opposed in none of the Mn–Mn pairs at 2.85 Å, half at 3.42 Å and all at 4.48 Å", "energy_meV_per_magnetic_atom": -8.0}, {"order": "spins opposed in all of the Mn–Mn pairs at 2.85 Å, half at 3.42 Å and none at 4.48 Å", "energy_meV_per_magnetic_atom": -7.3}, {"order": "parallel spins", "energy_meV_per_magnetic_atom": 0}]}, "structure": {"cell": {"a": 4.285, "b": 5.309, "c": 4.81}, "sites": [["Mn", "4c", 0, 0.1419, 0.25], ["O", "8d", 0.2336, 0.114, 0.5791]], "relaxed_in": "r²SCAN+U (U = 1.7 eV on Mn)", "starting_structure": "a calculated one from the Open Quantum Materials Database"}, "ground_state": {"method": "r²SCAN+U", "program": "dft", "energy_above_hull_meV_per_atom": 18}, "notes_on_the_results": {"notes": ["By their coarse meshes of k-points, the list's energies can be several meV off.", "The crystal lies 18 meV per atom above another structure of this formula, a measured one (COD 1514234) in space group P4_2/mnm.", "Spins are parallel out to 2.84 Å, and opposed in all of the Mn–Mn pairs at 3.42 Å and in none at 4.28 Å. The spins form alternating (100) layers, 2.1 Å apart.", "This is the lowest state found from 16 collinear starts. The list's distances and energies, per Mn, are from rougher runs with fewer k-points, on the structure relaxed from parallel spins. With the two compared states relaxed and with the full k-points, this state lies 12.7 meV per Mn below parallel spins. The order that is lowest in the list has no final run to set against this one, so the pattern of the opposed spins is in doubt. The list leaves out further states, from −6.4 up."]}}